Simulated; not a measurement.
{"formula": "Zr2TiS4", "space_group": "C2/m", "property": "altermagnetism and spin splitting", "method": {"name": "r²SCAN", "program": "dft", "known_error": "Its classing of a given order agreed with a second analysis for all 137 antiferromagnets in our tests, so it is as sure as the calculated order and structure."}, "notes": ["In the calculated order, spins are opposed in half of the Ti–Ti pairs at 3.56 Å. The real crystal's pattern can be another.", "The remaining notes are on the crystal's structure and ground state.", "Without a U, r²SCAN can turn an insulating sulfide or selenide with moments into a metal, as r²SCAN did GaV₄S₈ in our tests, though most such metals had no gap in HSE06 either.", "r²SCAN can give a metal moments that are too large, or that the real one lacks, and can choose the wrong order."], "caution": "The crystal's structure or ground state is in some doubt; see the notes after the results.", "structure": {"cell": {"a": 13.75, "b": 3.557, "c": 6.253, "beta": 117.35}, "sites": [["Zr", "4i", 0.2571, 0, 0.2446], ["Ti", "2a", 0, 0, 0], ["S", "4i", 0.1178, 0, 0.7939], ["S", "4i", 0.3767, 0, 0.7186]], "relaxed_in": "r²SCAN", "starting_structure": "a calculated one from the Alexandria database"}, "values": {"is_altermagnet": false, "largest_spin_moment_within_a_sphere_μB": 0.84}, "ground_state": {"method": "r²SCAN", "program": "dft", "energy_above_hull_meV_per_atom": 54, "magnetic_order": "antiferromagnetic", "kind_of_order_is_decided_in_this_method": false}, "notes_on_the_results": {"notes": ["It isn't an altermagnet, since a translation takes one spin's atoms to the other's, which makes the two spins' bands the same at every k-point. None of the orders that were searched is one.", "The remaining notes are on the crystal's structure and ground state.", "The magnetic order is undecided, since the lowest states are too close to rank with confidence."]}}